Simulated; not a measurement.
{"formula": "FeNpBr6", "space_group": "P-31m", "property": "altermagnetism and spin splitting", "method": {"name": "r²SCAN+U+rVV10 (U = 2.5 eV on Fe)", "program": "dft", "known_error": "Its classing of a given order agreed with a second analysis for all 137 antiferromagnets in our tests, so it is as sure as the calculated order and structure."}, "notes": ["These values belong to the calculated collinear order, which may well not be the real one, and another order would have others.", "The values leave out spin–orbit coupling.", "The remaining notes are on the crystal's structure and ground state.", "A partly filled 5f shell has several states in r²SCAN, and a calculation can end in one that is up to 0.1 eV per atom above the lowest, with another gap and another ranking of the magnetic orders.", "The moments on neptunium are the spins alone, without the orbital moment, which opposes the spin and is usually as large or larger. The real moments on neptunium, and their order, may be quite different, or they may vanish.", "r²SCAN puts the filled 5f levels of neptunium too high and the empty ones too low, so the real gap may be much wider than r²SCAN's, as it was by 1.5 to 2 eV in our tests of three dioxides.", "r²SCAN+U+rVV10 can choose the wrong magnetic order, or give one to a crystal that really has none."], "structure": {"cell": {"a": 6.672, "c": 6.571}, "sites": [["Fe", "1a", 0, 0, 0], ["Np", "1b", 0, 0, 0.5], ["Br", "6k", 0.321, 0, 0.2338]], "relaxed_in": "r²SCAN+U+rVV10 (U = 2.5 eV on Fe)", "starting_structure": "a calculated one from the Alexandria database"}, "values": {"is_altermagnet": false, "largest_spin_moment_within_a_sphere_μB": 3.66}, "ground_state": {"method": "r²SCAN+U+rVV10", "program": "dft", "energy_above_hull_meV_per_atom": 0, "magnetic_order": "antiferromagnetic"}, "notes_on_the_results": {"notes": ["In the calculated order, spins are opposed in all of the Fe–Np pairs at 3.29 Å. The real crystal's pattern can be another.", "It isn't an altermagnet, since a translation takes one spin's atoms to the other's, which makes the two spins' bands the same at every k-point. None of the orders that were searched is one.", "The remaining notes are on the crystal's structure and ground state.", "The crystal's relaxation began in space group C2/m with 8 atoms in the primitive cell, and ended within 0.03 Å of the higher symmetry of space group P-31m."]}}